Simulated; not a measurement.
{"formula": "C15H10O2", "space_group": "P-1", "property": "Bader charges", "method": {"name": "r²SCAN+rVV10, with Bader's analysis of the density", "program": "our DFT code", "known_error": "In our tests on over 100 crystals, our DFT code's and VASP's mean charges of an element differed by 0.01 e in the median, and by about 0.3 e at most, in perchlorates, where our DFT code's match a calculation with all the electrons."}, "notes": ["Sites are numbered by element in the order of the structure's list, and are given only where an element's atoms differ by 0.05 e or more.", "A Bader charge is not an oxidation state: in a salt it's usually smaller, and in an alloy it also counts how the atoms share the space.", "Our own script averages the atoms' charges, and gives any maximum of the density on a bond between two like atoms of a non-metal or metalloid to those atoms.", "The remaining notes are on the crystal's structure and ground state.", "In a crystal of molecules, the gap in r²SCAN+rVV10 was typically 35 to 45% narrower than by G₀W₀ in our tests."], "structure": {"cell": {"a": 6.055, "b": 8.597, "c": 9.972, "alpha": 97.09, "beta": 92.94, "gamma": 101.29}, "sites": [["C", "2i", 0.0076, 0.451, 0.1934], ["C", "2i", 0.0459, 0.4221, 0.7059], ["C", "2i", 0.0799, 0.2161, 0.9912], ["C", "2i", 0.1292, 0.7976, 0.9543], ["C", "2i", 0.131, 0.6651, 0.3958], ["C", "2i", 0.1662, 0.6798, 0.855], ["C", "2i", 0.2185, 0.4627, 0.1401], ["C", "2i", 0.2528, 0.3462, 0.0383], ["C", "2i", 0.2631, 0.8589, 0.5611], ["C", "2i", 0.2894, 0.9973, 0.6522], ["C", "2i", 0.3357, 0.6376, 0.4403], ["C", "2i", 0.3467, 0.058, 0.2736], ["C", "2i", 0.3747, 0.1949, 0.3669], ["C", "2i", 0.4252, 0.762, 0.5483], ["C", "2i", 0.4886, 0.0367, 0.7355], ["H", "2i", 0.1091, 0.1256, 0.912], ["H", "2i", 0.1662, 0.0732, 0.6547], ["H", "2i", 0.1929, 0.0223, 0.2075], ["H", "2i", 0.2639, 0.9001, 0.9892], ["H", "2i", 0.244, 0.2644, 0.3758], ["H", "2i", 0.329, 0.6878, 0.813], ["H", "2i", 0.3547, 0.5634, 0.1762], ["H", "2i", 0.4149, 0.3577, -0.0048], ["H", "2i", 0.4149, 0.5425, 0.3991], ["H", "2i", 0.481, 0.8549, 0.1921], ["O", "2i", 0.0832, 0.7991, 0.4697], ["O", "2i", 0.2359, 0.3913, 0.7073]], "relaxed_in": "r²SCAN+rVV10", "starting_structure": "a measured one from the Crystallography Open Database"}, "values": {"mean_charges_e": {"C": 0.11, "H": 0.07, "O": -1.16}, "charges_of_unlike_sites_e": {"C1": -0.04, "C2": 1.03, "C3": -0.04, "C4": -0.04, "C5": 0.4, "C6": -0.03, "C7": -0.04, "C8": -0.02, "C9": 0.45, "C10": 0.02, "C11": 0.01, "C12": -0.03, "C13": -0.01, "C14": 0.0, "C15": -0.04, "H1": 0.05, "H2": 0.11, "H3": 0.04, "H4": 0.04, "H5": 0.07, "H6": 0.09, "H7": 0.07, "H8": 0.05, "H9": 0.13, "H10": 0.04}, "mean_basin_volumes_Å3": {"C": 10.5, "H": 6.2, "O": 15.9}}, "ground_state": {"method": "r²SCAN+rVV10", "program": "our DFT code", "energy_above_hull_meV_per_atom": 223, "magnetic_order": "none"}, "run_times": {"this_property": ["Our DFT code, r²SCAN+rVV10 single point with Bader charges (54 atoms, 84 k-points): 53 s on 16 vCPUs (Intel Xeon)."]}}